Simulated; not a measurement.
{"formula": "C24H16O4", "space_group": "C2", "property": "Bader charges", "method": {"name": "r²SCAN+rVV10, with Bader's analysis of the density", "program": "our DFT code", "known_error": "In our tests on over 100 crystals, our DFT code's and VASP's mean charges of an element differed by 0.01 e in the median, and by about 0.3 e at most, in perchlorates, where our DFT code's match a calculation with all the electrons."}, "notes": ["Sites are numbered by element in the order of the structure's list, and are given only where an element's atoms differ by 0.05 e or more.", "A Bader charge is not an oxidation state: in a salt it's usually smaller, and in an alloy it also counts how the atoms share the space.", "Our own script averages the atoms' charges, and gives any maximum of the density on a bond between two like atoms of a non-metal or metalloid to those atoms.", "The remaining notes are on the crystal's structure and ground state.", "In a crystal of molecules, the gap in r²SCAN+rVV10 was typically 35 to 45% narrower than by G₀W₀ in our tests."], "values": {"mean_charges_e": {"C": 0.15, "H": 0.08, "O": -1.19}, "charges_of_unlike_sites_e": {"C1": -0.01, "C2": 1.03, "C3": -0.03, "C4": -0.02, "C5": 0.0, "C6": -0.06, "C7": -0.01, "C8": -0.06, "C9": -0.02, "C10": -0.05, "C11": 1.03, "C12": -0.03, "H1": 0.07, "H2": 0.06, "H3": 0.13, "H4": 0.08, "H5": 0.07, "H6": 0.07, "H7": 0.1, "H8": 0.05}, "mean_basin_volumes_Å3": {"C": 9.6, "H": 5.9, "O": 17.2}}, "structure": {"cell": {"a": 7.924, "b": 6.727, "c": 15.09, "beta": 100.54}, "sites": [["C", "4c", 0.031, 0, 0.2967], ["C", "4c", 0.0354, 0.5285, 0.7567], ["C", "4c", 0.0579, 0.9187, 0.383], ["C", "4c", 0.0671, 0.6649, 0.9151], ["C", "4c", 0.1204, 0.6504, 0.0836], ["C", "4c", 0.1347, 0.6085, 0.8422], ["C", "4c", 0.1343, 0.4014, 0.612], ["C", "4c", 0.1614, 0.4828, 0.6977], ["C", "4c", 0.1712, 0.7445, 0.9999], ["C", "4c", 0.1738, 0.0305, 0.2575], ["C", "4c", 0.1816, 0.1085, 0.1664], ["C", "4c", 0.2229, 0.8688, 0.4279], ["H", "4c", 0.0058, 0.3627, 0.5784], ["H", "4c", 0.0517, 0.8924, 0.5849], ["H", "4c", 0.0973, 0.036, 0.7382], ["H", "4c", 0.1562, 0.493, 0.0886], ["H", "4c", 0.1408, 0.904, 0.0005], ["H", "4c", 0.1953, 0.7158, 0.1446], ["H", "4c", 0.1917, 0.23, -0.002], ["H", "4c", 0.2391, 0.8018, 0.4944], ["O", "4c", 0.0556, 0.1556, 0.1107], ["O", "4c", 0.1193, 0.5012, 0.2637]], "relaxed_in": "r²SCAN+rVV10", "starting_structure": "a measured one from the Crystallography Open Database"}, "ground_state": {"method": "r²SCAN+rVV10", "program": "our DFT code", "energy_above_hull_meV_per_atom": 221, "magnetic_order": "none"}, "notes_on_the_results": {"notes": ["The remaining notes are on the crystal's structure and ground state.", "Its volume ends 7% smaller than in the measured structure from which it began. The calculation leaves out thermal and zero-point expansion."]}, "run_times": {"this_property": ["Our DFT code, r²SCAN+rVV10 single point with Bader charges (44 atoms, 98 k-points): 25 s on 16 vCPUs (Intel Xeon)."]}}